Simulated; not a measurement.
{"formula": "K2BaI4", "space_group": "C2/m", "property": "band gap", "method": {"name": "HSE06, without phonons or spin–orbit coupling, but for the values that name the coupling", "program": "dft"}, "notes": ["HSE06's band edges were sought on its k-mesh, at points where the ground state's bands lie at or near their edges, and where its own levels pointed to a narrower gap. So a place that symmetry doesn't fix is usually taken from those bands, and is only rough.", "The change that spin–orbit coupling makes to the gap is from HSE06 made self-consistent with it.", "Coordinates of k are in the reciprocal axes of the conventional cell."], "structure": {"cell": {"a": 16.835, "b": 5.012, "c": 8.989, "beta": 115.5}, "sites": [["K", "4i", 0.2929, 0, 0.3101], ["Ba", "2a", 0, 0, 0], ["I", "4i", 0.1108, 0, 0.4139], ["I", "4i", 0.3533, 0, 0.9804]], "relaxed_in": "r²SCAN+rVV10", "starting_structure": "a calculated one from the Alexandria database"}, "values": {"band_gap_eV": 4.51, "gap_type": "indirect", "valence_top_at": "near k = (0, 0.18, 0)", "conduction_bottom_at": "zone-boundary point k = (1, 0, 0)", "least_direct_gap_eV": 4.64, "least_direct_gap_at": "zone-boundary point k = (1, 0, 0)", "band_gap_with_spin_orbit_eV": 4.23, "least_direct_gap_with_spin_orbit_eV": 4.44}, "ground_state": {"method": "r²SCAN+rVV10", "program": "dft", "energy_above_hull_meV_per_atom": 78, "band_gap_eV": 3.91, "band_gap_with_spin_orbit_eV": 3.66, "magnetic_order": "none"}, "notes_on_the_results": {"on_the_method": {"known_error": "In our tests on ten ionic halides to which it gave 4 to 6 eV, HSE06 was 1.1 to 2.6 eV narrower than the measured band gap."}}, "run_times": {"this_property": ["HSE06 single point with band energies, 2 runs (7 atoms, 16 k-points): 12 s (bands at 6 k-points) and 16 s (bands at 1 k-point) on 16 vCPUs (Intel Xeon).", "HSE06+SOC single point with band energies (7 atoms, 16 k-points, bands at 1 k-point): 57 s on 16 vCPUs (Intel Xeon).", "Together these used 23 vCPU-minutes."]}}